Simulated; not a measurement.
{"series": "on β-Si₃N₄(0001) with 6.0 NH₂ and 6.0 NH per nm²: a precursor of Si binds at N–H and loses H as H₂", "what_changes": "the rest of the precursor", "about": "These values are gathered from the members' own records, and the series may have further members that aren't given here. A pair of members is compared in the methods that have both. The methods disagree on it if two put it in opposite orders, each by more than any stated margin, and it's otherwise too close to tell if one is within that margin. Signs are counted likewise. A percentage is null where the mean size is within the margin. Agreement between methods doesn't show that they're right.", "quantities": [{"quantity": "the barrier from the lowest earlier minimum on the surface to the saddle, in eV", "methods_and_checks": ["Plane-wave PAW DFT on slabs in the DFT code, with no zero-point terms. A learned potential proposed the structures, r²SCAN+rVV10 converged them, and any other method is a single point on those. This sort of step missed our check against measurements. Against 4 measured apparent activation energies, of silanes with silica's OH and of water with Al–CH₃, with zero-point terms added, r²SCAN+rVV10 was off by 0.27 eV on average (31% of their mean size), and too low in 2. On the same structures the error was 0.26 eV (30%) in HSE06-D3(BJ), 0.28 eV (33%) in rev-vdW-DF2, 0.48 eV (56%) in RPBE. Of 5 differences over 0.3 eV between those cases, r²SCAN+rVV10 had the right sign in 3, and was off by 0.45 eV (55%) on average. One reference was measured in supercritical CO₂, and one is our slope through two measured rates. No barrier of a metal precursor, or on a nitride, was checked. As a rough test of energies, one molecule's ligand exchanges in r²SCAN+rVV10 released this share of a whole cycle's measured heat, which includes the film's condensation: 72% for Al₂O₃. RPBE has no dispersion term, so can put a state that dispersion binds, as it does a large adsorbed molecule, far too high. The methods' agreement is therefore also counted without it. A value “on a cluster” is a hybrid's on the slab, corrected to the named method on a cluster that is cut from it, and so isn't independent of that hybrid's."], "members": [{"member": "SiH(NMe₂)₃", "r²SCAN+rVV10": 2.04, "CCSD(T) on a cluster": 2.25, "HSE06-D3(BJ)": 1.97, "rev-vdW-DF2": 2.04, "RPBE": 2.58, "ωB97M-V": 2.21}, {"member": "SiH₃(NSi₂H₆)", "note": "Its own record lists a doubt.", "r²SCAN+rVV10": 1.18, "CCSD(T) on a cluster": 1.49, "HSE06-D3(BJ)": 1.12, "rev-vdW-DF2": 1.19, "RPBE": 1.42, "ωB97M-V": 1.46}, {"member": "SiH₄", "r²SCAN+rVV10": 1.45, "CCSD(T) on a cluster": 1.68, "HSE06-D3(BJ)": 1.43, "rev-vdW-DF2": 1.44, "RPBE": 1.62, "ωB97M-V": 1.63}], "agreement": {"margin": 0.03, "all methods but CCSD(T) on a cluster and RPBE": {"on_each_member's_sign": {"agree": 3, "disagree": 0}, "on_each_pair's_order": {"agree": 3, "disagree": 0}}, "all methods": {"on_each_member's_sign": {"agree": 3, "disagree": 0}, "on_each_pair's_order": {"agree": 3, "disagree": 0}}, "HSE06-D3(BJ) against r²SCAN+rVV10": {"on_each_member's_sign": {"agree": 3, "disagree": 0}, "on_each_pair's_order": {"agree": 3, "disagree": 0}, "mean_difference": -0.05, "mean_absolute_difference_as_percent_of_the_mean_size": 3.2, "mean_absolute_difference_in_changes_between_members_as_percent_of_their_mean_size": 5.8}, "rev-vdW-DF2 against r²SCAN+rVV10": {"on_each_member's_sign": {"agree": 3, "disagree": 0}, "on_each_pair's_order": {"agree": 3, "disagree": 0}, "mean_difference": 0.0, "mean_absolute_difference_as_percent_of_the_mean_size": 0.4, "mean_absolute_difference_in_changes_between_members_as_percent_of_their_mean_size": 2.3}, "ωB97M-V against r²SCAN+rVV10": {"on_each_member's_sign": {"agree": 3, "disagree": 0}, "on_each_pair's_order": {"agree": 3, "disagree": 0}, "mean_difference": 0.21, "mean_absolute_difference_as_percent_of_the_mean_size": 13.5, "mean_absolute_difference_in_changes_between_members_as_percent_of_their_mean_size": 12.8}, "CCSD(T) on a cluster against r²SCAN+rVV10": {"on_each_member's_sign": {"agree": 3, "disagree": 0}, "on_each_pair's_order": {"agree": 3, "disagree": 0}, "mean_difference": 0.25, "mean_absolute_difference_as_percent_of_the_mean_size": 16.1, "mean_absolute_difference_in_changes_between_members_as_percent_of_their_mean_size": 11.6}, "RPBE against r²SCAN+rVV10": {"on_each_member's_sign": {"agree": 3, "disagree": 0}, "on_each_pair's_order": {"agree": 3, "disagree": 0}, "mean_difference": 0.317, "mean_absolute_difference_as_percent_of_the_mean_size": 20.3, "mean_absolute_difference_in_changes_between_members_as_percent_of_their_mean_size": 43.0}}}, {"quantity": "the largest rise on the whole way from the reactants to the products, any desorption included, in eV", "methods_and_checks": ["Plane-wave PAW DFT on slabs in the DFT code, with no zero-point terms. A learned potential proposed the structures, r²SCAN+rVV10 converged them, and any other method is a single point on those. This sort of step missed our check against measurements. Against 4 measured apparent activation energies, of silanes with silica's OH and of water with Al–CH₃, with zero-point terms added, r²SCAN+rVV10 was off by 0.27 eV on average (31% of their mean size), and too low in 2. On the same structures the error was 0.26 eV (30%) in HSE06-D3(BJ), 0.28 eV (33%) in rev-vdW-DF2, 0.48 eV (56%) in RPBE. Of 5 differences over 0.3 eV between those cases, r²SCAN+rVV10 had the right sign in 3, and was off by 0.45 eV (55%) on average. One reference was measured in supercritical CO₂, and one is our slope through two measured rates. No barrier of a metal precursor, or on a nitride, was checked. As a rough test of energies, one molecule's ligand exchanges in r²SCAN+rVV10 released this share of a whole cycle's measured heat, which includes the film's condensation: 72% for Al₂O₃. RPBE has no dispersion term, so can put a state that dispersion binds, as it does a large adsorbed molecule, far too high. The methods' agreement is therefore also counted without it. A value “on a cluster” is a hybrid's on the slab, corrected to the named method on a cluster that is cut from it, and so isn't independent of that hybrid's."], "members": [{"member": "SiH(NMe₂)₃", "r²SCAN+rVV10": 2.04, "CCSD(T) on a cluster": 2.25, "HSE06-D3(BJ)": 1.97, "rev-vdW-DF2": 2.04, "RPBE": 3.06, "ωB97M-V": 2.21}, {"member": "SiH₃(NSi₂H₆)", "note": "Its own record lists a doubt.", "r²SCAN+rVV10": 1.18, "CCSD(T) on a cluster": 1.49, "HSE06-D3(BJ)": 1.12, "rev-vdW-DF2": 1.19, "RPBE": 1.8, "ωB97M-V": 1.46}, {"member": "SiH₄", "r²SCAN+rVV10": 1.45, "CCSD(T) on a cluster": 1.68, "HSE06-D3(BJ)": 1.43, "rev-vdW-DF2": 1.44, "RPBE": 1.83, "ωB97M-V": 1.63}], "agreement": {"margin": 0.03, "all methods but CCSD(T) on a cluster and RPBE": {"on_each_member's_sign": {"agree": 3, "disagree": 0}, "on_each_pair's_order": {"agree": 3, "disagree": 0}}, "all methods": {"on_each_member's_sign": {"agree": 3, "disagree": 0}, "on_each_pair's_order": {"agree": 2, "disagree": 0, "too_close_to_tell": 1}}, "HSE06-D3(BJ) against r²SCAN+rVV10": {"on_each_member's_sign": {"agree": 3, "disagree": 0}, "on_each_pair's_order": {"agree": 3, "disagree": 0}, "mean_difference": -0.05, "mean_absolute_difference_as_percent_of_the_mean_size": 3.2, "mean_absolute_difference_in_changes_between_members_as_percent_of_their_mean_size": 5.8}, "rev-vdW-DF2 against r²SCAN+rVV10": {"on_each_member's_sign": {"agree": 3, "disagree": 0}, "on_each_pair's_order": {"agree": 3, "disagree": 0}, "mean_difference": 0.0, "mean_absolute_difference_as_percent_of_the_mean_size": 0.4, "mean_absolute_difference_in_changes_between_members_as_percent_of_their_mean_size": 2.3}, "ωB97M-V against r²SCAN+rVV10": {"on_each_member's_sign": {"agree": 3, "disagree": 0}, "on_each_pair's_order": {"agree": 3, "disagree": 0}, "mean_difference": 0.21, "mean_absolute_difference_as_percent_of_the_mean_size": 13.5, "mean_absolute_difference_in_changes_between_members_as_percent_of_their_mean_size": 12.8}, "CCSD(T) on a cluster against r²SCAN+rVV10": {"on_each_member's_sign": {"agree": 3, "disagree": 0}, "on_each_pair's_order": {"agree": 3, "disagree": 0}, "mean_difference": 0.25, "mean_absolute_difference_as_percent_of_the_mean_size": 16.1, "mean_absolute_difference_in_changes_between_members_as_percent_of_their_mean_size": 11.6}, "RPBE against r²SCAN+rVV10": {"on_each_member's_sign": {"agree": 3, "disagree": 0}, "on_each_pair's_order": {"agree": 2, "disagree": 0, "too_close_to_tell": 1}, "mean_difference": 0.673, "mean_absolute_difference_as_percent_of_the_mean_size": 43.3, "mean_absolute_difference_in_changes_between_members_as_percent_of_their_mean_size": 74.4}}}, {"quantity": "the saddle's energy from the gas, in eV", "methods_and_checks": ["Plane-wave PAW DFT on slabs in the DFT code, with no zero-point terms. A learned potential proposed the structures, r²SCAN+rVV10 converged them, and any other method is a single point on those. This sort of step missed our check against measurements. Against 4 measured apparent activation energies, of silanes with silica's OH and of water with Al–CH₃, with zero-point terms added, r²SCAN+rVV10 was off by 0.27 eV on average (31% of their mean size), and too low in 2. On the same structures the error was 0.26 eV (30%) in HSE06-D3(BJ), 0.28 eV (33%) in rev-vdW-DF2, 0.48 eV (56%) in RPBE. Of 5 differences over 0.3 eV between those cases, r²SCAN+rVV10 had the right sign in 3, and was off by 0.45 eV (55%) on average. One reference was measured in supercritical CO₂, and one is our slope through two measured rates. No barrier of a metal precursor, or on a nitride, was checked. As a rough test of energies, one molecule's ligand exchanges in r²SCAN+rVV10 released this share of a whole cycle's measured heat, which includes the film's condensation: 72% for Al₂O₃. RPBE has no dispersion term, so can put a state that dispersion binds, as it does a large adsorbed molecule, far too high. The methods' agreement is therefore also counted without it. A value “on a cluster” is a hybrid's on the slab, corrected to the named method on a cluster that is cut from it, and so isn't independent of that hybrid's."], "members": [{"member": "SiH(NMe₂)₃", "r²SCAN+rVV10": 1.33, "CCSD(T) on a cluster": 1.49, "HSE06-D3(BJ)": 1.26, "rev-vdW-DF2": 1.46, "RPBE": 3.06, "ωB97M-V": 1.46}, {"member": "SiH₃(NSi₂H₆)", "note": "Its own record lists a doubt.", "r²SCAN+rVV10": 0.7, "CCSD(T) on a cluster": 0.95, "HSE06-D3(BJ)": 0.51, "rev-vdW-DF2": 0.79, "RPBE": 1.8, "ωB97M-V": 0.91}, {"member": "SiH₄", "r²SCAN+rVV10": 1.22, "CCSD(T) on a cluster": 1.42, "HSE06-D3(BJ)": 1.14, "rev-vdW-DF2": 1.26, "RPBE": 1.83, "ωB97M-V": 1.36}], "agreement": {"margin": 0.03, "all methods but CCSD(T) on a cluster and RPBE": {"on_each_member's_sign": {"agree": 3, "disagree": 0}, "on_each_pair's_order": {"agree": 3, "disagree": 0}}, "all methods": {"on_each_member's_sign": {"agree": 3, "disagree": 0}, "on_each_pair's_order": {"agree": 2, "disagree": 0, "too_close_to_tell": 1}}, "HSE06-D3(BJ) against r²SCAN+rVV10": {"on_each_member's_sign": {"agree": 3, "disagree": 0}, "on_each_pair's_order": {"agree": 3, "disagree": 0}, "mean_difference": -0.113, "mean_absolute_difference_as_percent_of_the_mean_size": 10.5, "mean_absolute_difference_in_changes_between_members_as_percent_of_their_mean_size": 19.0}, "rev-vdW-DF2 against r²SCAN+rVV10": {"on_each_member's_sign": {"agree": 3, "disagree": 0}, "on_each_pair's_order": {"agree": 3, "disagree": 0}, "mean_difference": 0.0867, "mean_absolute_difference_as_percent_of_the_mean_size": 8.0, "mean_absolute_difference_in_changes_between_members_as_percent_of_their_mean_size": 14.3}, "ωB97M-V against r²SCAN+rVV10": {"on_each_member's_sign": {"agree": 3, "disagree": 0}, "on_each_pair's_order": {"agree": 3, "disagree": 0}, "mean_difference": 0.16, "mean_absolute_difference_as_percent_of_the_mean_size": 14.8, "mean_absolute_difference_in_changes_between_members_as_percent_of_their_mean_size": 12.7}, "CCSD(T) on a cluster against r²SCAN+rVV10": {"on_each_member's_sign": {"agree": 3, "disagree": 0}, "on_each_pair's_order": {"agree": 3, "disagree": 0}, "mean_difference": 0.203, "mean_absolute_difference_as_percent_of_the_mean_size": 18.8, "mean_absolute_difference_in_changes_between_members_as_percent_of_their_mean_size": 14.3}, "RPBE against r²SCAN+rVV10": {"on_each_member's_sign": {"agree": 3, "disagree": 0}, "on_each_pair's_order": {"agree": 2, "disagree": 0, "too_close_to_tell": 1}, "mean_difference": 1.15, "mean_absolute_difference_as_percent_of_the_mean_size": 105.8, "mean_absolute_difference_in_changes_between_members_as_percent_of_their_mean_size": 177.8}}}, {"quantity": "the adsorption energy, in eV", "methods_and_checks": ["Plane-wave PAW DFT on slabs in the DFT code, with no zero-point terms. A learned potential proposed the structures, r²SCAN+rVV10 converged them, and any other method is a single point on those. This sort of step missed our check against measurements. Against 4 measured apparent activation energies, of silanes with silica's OH and of water with Al–CH₃, with zero-point terms added, r²SCAN+rVV10 was off by 0.27 eV on average (31% of their mean size), and too low in 2. On the same structures the error was 0.26 eV (30%) in HSE06-D3(BJ), 0.28 eV (33%) in rev-vdW-DF2, 0.48 eV (56%) in RPBE. Of 5 differences over 0.3 eV between those cases, r²SCAN+rVV10 had the right sign in 3, and was off by 0.45 eV (55%) on average. One reference was measured in supercritical CO₂, and one is our slope through two measured rates. No barrier of a metal precursor, or on a nitride, was checked. As a rough test of energies, one molecule's ligand exchanges in r²SCAN+rVV10 released this share of a whole cycle's measured heat, which includes the film's condensation: 72% for Al₂O₃. RPBE has no dispersion term, so can put a state that dispersion binds, as it does a large adsorbed molecule, far too high. The methods' agreement is therefore also counted without it. A value “on a cluster” is a hybrid's on the slab, corrected to the named method on a cluster that is cut from it, and so isn't independent of that hybrid's."], "members": [{"member": "SiH(NMe₂)₃", "r²SCAN+rVV10": -0.71, "CCSD(T) on a cluster": -0.76, "HSE06-D3(BJ)": -0.71, "rev-vdW-DF2": -0.58, "RPBE": 0.62, "ωB97M-V": -0.75}, {"member": "SiH₃(NSi₂H₆)", "note": "Its own record lists a doubt.", "r²SCAN+rVV10": -0.48, "CCSD(T) on a cluster": -0.54, "HSE06-D3(BJ)": -0.6, "rev-vdW-DF2": -0.4, "RPBE": 0.38, "ωB97M-V": -0.55}, {"member": "SiH₄", "r²SCAN+rVV10": -0.23, "CCSD(T) on a cluster": -0.26, "HSE06-D3(BJ)": -0.29, "rev-vdW-DF2": -0.18, "RPBE": 0.21, "ωB97M-V": -0.27}], "agreement": {"margin": 0.03, "all methods but CCSD(T) on a cluster and RPBE": {"on_each_member's_sign": {"agree": 3, "disagree": 0}, "on_each_pair's_order": {"agree": 3, "disagree": 0}}, "all methods": {"on_each_member's_sign": {"agree": 0, "disagree": 3}, "on_each_pair's_order": {"agree": 0, "disagree": 3}}, "HSE06-D3(BJ) against r²SCAN+rVV10": {"on_each_member's_sign": {"agree": 3, "disagree": 0}, "on_each_pair's_order": {"agree": 3, "disagree": 0}, "mean_difference": -0.06, "mean_absolute_difference_as_percent_of_the_mean_size": 12.7, "mean_absolute_difference_in_changes_between_members_as_percent_of_their_mean_size": 25.0}, "rev-vdW-DF2 against r²SCAN+rVV10": {"on_each_member's_sign": {"agree": 3, "disagree": 0}, "on_each_pair's_order": {"agree": 3, "disagree": 0}, "mean_difference": 0.0867, "mean_absolute_difference_as_percent_of_the_mean_size": 18.3, "mean_absolute_difference_in_changes_between_members_as_percent_of_their_mean_size": 16.7}, "ωB97M-V against r²SCAN+rVV10": {"on_each_member's_sign": {"agree": 3, "disagree": 0}, "on_each_pair's_order": {"agree": 3, "disagree": 0}, "mean_difference": -0.05, "mean_absolute_difference_as_percent_of_the_mean_size": 10.6, "mean_absolute_difference_in_changes_between_members_as_percent_of_their_mean_size": 6.3}, "CCSD(T) on a cluster against r²SCAN+rVV10": {"on_each_member's_sign": {"agree": 3, "disagree": 0}, "on_each_pair's_order": {"agree": 3, "disagree": 0}, "mean_difference": -0.0467, "mean_absolute_difference_as_percent_of_the_mean_size": 9.9, "mean_absolute_difference_in_changes_between_members_as_percent_of_their_mean_size": 6.3}, "RPBE against r²SCAN+rVV10": {"on_each_member's_sign": {"agree": 0, "disagree": 3}, "on_each_pair's_order": {"agree": 0, "disagree": 3}, "mean_difference": 0.877, "mean_absolute_difference_as_percent_of_the_mean_size": 185.2, "mean_absolute_difference_in_changes_between_members_as_percent_of_their_mean_size": 185.4}}}, {"quantity": "the reaction energy, in eV", "methods_and_checks": ["Plane-wave PAW DFT on slabs in the DFT code, with no zero-point terms. A learned potential proposed the structures, r²SCAN+rVV10 converged them, and any other method is a single point on those. This sort of step missed our check against measurements. Against 4 measured apparent activation energies, of silanes with silica's OH and of water with Al–CH₃, with zero-point terms added, r²SCAN+rVV10 was off by 0.27 eV on average (31% of their mean size), and too low in 2. On the same structures the error was 0.26 eV (30%) in HSE06-D3(BJ), 0.28 eV (33%) in rev-vdW-DF2, 0.48 eV (56%) in RPBE. Of 5 differences over 0.3 eV between those cases, r²SCAN+rVV10 had the right sign in 3, and was off by 0.45 eV (55%) on average. One reference was measured in supercritical CO₂, and one is our slope through two measured rates. No barrier of a metal precursor, or on a nitride, was checked. As a rough test of energies, one molecule's ligand exchanges in r²SCAN+rVV10 released this share of a whole cycle's measured heat, which includes the film's condensation: 72% for Al₂O₃. RPBE has no dispersion term, so can put a state that dispersion binds, as it does a large adsorbed molecule, far too high. The methods' agreement is therefore also counted without it. A value “on a cluster” is a hybrid's on the slab, corrected to the named method on a cluster that is cut from it, and so isn't independent of that hybrid's."], "members": [{"member": "SiH(NMe₂)₃", "r²SCAN+rVV10": -0.71, "CCSD(T) on a cluster": -0.81, "HSE06-D3(BJ)": -0.75, "rev-vdW-DF2": -0.57, "RPBE": 0.89, "ωB97M-V": -0.78}, {"member": "SiH₃(NSi₂H₆)", "note": "Its own record lists a doubt.", "r²SCAN+rVV10": -0.97, "HSE06-D3(BJ)": -1.08, "rev-vdW-DF2": -0.91, "RPBE": -0.15, "ωB97M-V": -0.99}, {"member": "SiH₄", "r²SCAN+rVV10": -0.58, "CCSD(T) on a cluster": -0.6, "HSE06-D3(BJ)": -0.6, "rev-vdW-DF2": -0.55, "RPBE": -0.16, "ωB97M-V": -0.57}], "agreement": {"margin": 0.03, "all methods but CCSD(T) on a cluster and RPBE": {"on_each_member's_sign": {"agree": 3, "disagree": 0}, "on_each_pair's_order": {"agree": 2, "disagree": 0, "too_close_to_tell": 1}}, "all methods": {"on_each_member's_sign": {"agree": 2, "disagree": 1}, "on_each_pair's_order": {"agree": 1, "disagree": 1, "too_close_to_tell": 1}}, "HSE06-D3(BJ) against r²SCAN+rVV10": {"on_each_member's_sign": {"agree": 3, "disagree": 0}, "on_each_pair's_order": {"agree": 3, "disagree": 0}, "mean_difference": -0.0567, "mean_absolute_difference_as_percent_of_the_mean_size": 7.5, "mean_absolute_difference_in_changes_between_members_as_percent_of_their_mean_size": 23.1}, "rev-vdW-DF2 against r²SCAN+rVV10": {"on_each_member's_sign": {"agree": 3, "disagree": 0}, "on_each_pair's_order": {"agree": 2, "disagree": 0, "too_close_to_tell": 1}, "mean_difference": 0.0767, "mean_absolute_difference_as_percent_of_the_mean_size": 10.2, "mean_absolute_difference_in_changes_between_members_as_percent_of_their_mean_size": 28.2}, "ωB97M-V against r²SCAN+rVV10": {"on_each_member's_sign": {"agree": 3, "disagree": 0}, "on_each_pair's_order": {"agree": 3, "disagree": 0}, "mean_difference": -0.0267, "mean_absolute_difference_as_percent_of_the_mean_size": 4.4, "mean_absolute_difference_in_changes_between_members_as_percent_of_their_mean_size": 20.5}, "RPBE against r²SCAN+rVV10": {"on_each_member's_sign": {"agree": 2, "disagree": 1}, "on_each_pair's_order": {"agree": 1, "disagree": 1, "too_close_to_tell": 1}, "mean_difference": 0.947, "mean_absolute_difference_as_percent_of_the_mean_size": 125.7, "mean_absolute_difference_in_changes_between_members_as_percent_of_their_mean_size": 302.6}, "CCSD(T) on a cluster against r²SCAN+rVV10": {"on_each_member's_sign": {"agree": 2, "disagree": 0}, "on_each_pair's_order": {"agree": 1, "disagree": 0}, "mean_difference": -0.06, "mean_absolute_difference_as_percent_of_the_mean_size": 9.3, "mean_absolute_difference_in_changes_between_members_as_percent_of_their_mean_size": 61.5}}}]}